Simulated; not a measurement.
{"formula": "In2O3", "space_group": "Ia-3", "property": "the elastic constants, and the bulk, shear and Young's moduli, in a hybrid", "method": {"name": "small strains in a hybrid, starting from the crystal as relaxed in B3LYP", "program": "dft", "run_in": "B3LYP", "as_run": ["The DFT code strained the relaxed crystal in B3LYP. Its stresses are corrected for a coarse k-mesh by runs of r²SCAN."], "in_general": "The crystal is strained slightly along each independent direction, in the hybrid that relaxed it and its own magnetic order. Each cell's atoms are relaxed on a coarse k-mesh, and r²SCAN's change of stress on a fine one corrects for that, except in a magnetic or correlated insulator, or where a strain nearly closes r²SCAN's gap. The moduli are Hill's means at 0 K. The DFT code relaxes the crystal and each strained cell's atoms, and gives the stresses. Our own scripts combine them and fit the constants."}, "notes": ["The DFT code strained the relaxed crystal in B3LYP. Its stresses are corrected for a coarse k-mesh by runs of r²SCAN."], "values": {"bulk_modulus_in_GPa": 158, "shear_modulus_in_GPa": 64, "Young's_modulus_in_GPa": 170}, "structure": {"cell": {"a": 10.241}, "sites": [["In", "8a", 0, 0, 0], ["In", "24d", 0.2832, 0, 0.25], ["O", "48e", 0.0957, 0.1399, 0.6322]], "relaxed_in": "B3LYP", "starting_structure": "a measured one from the Crystallography Open Database"}, "notes_on_the_results": {"notes": ["Elastic constants in GPa (atoms relaxed under strains of about 1%): C₁₁ = 246, C₁₂ = 114, C₄₄ = 63.3.", "A polycrystal, by Hill's mean: bulk modulus 158 GPa, shear modulus 64.4 GPa, Young's modulus 170 GPa, Poisson's ratio 0.32.", "Held at the hybrid's lattice and not its own, and with its atoms relaxed, r²SCAN gives a bulk modulus of 150 GPa and a shear modulus of 62.9 GPa."]}, "run_times": {"this_calculation": ["r²SCAN relaxation in a fixed cell for the elastic constants, 3 runs (40 atoms, 32 k-points): from 25 s (5 steps) to 46 s (4 steps) on 16 vCPUs (AMD EPYC), summing to 1.9 min.", "B3LYP relaxation in a fixed cell for the elastic constants, 2 runs (40 atoms, 2×2×2 k-mesh): 5.0 min (4 steps) and 6.3 min (5 steps) on 16 vCPUs (AMD EPYC).", "r²SCAN single point for the elastic constants, 2 runs (40 atoms, 2×2×2 k-mesh): 11 to 12 s each on 4 vCPUs (AMD EPYC).", "r²SCAN single point for the elastic constants, 2 runs (40 atoms, 32 k-points): 8 to 10 s each on 16 vCPUs (AMD EPYC).", "Together these used 3.6 vCPU-hours."]}}